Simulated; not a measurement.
{"formula": "LiCe2PaS5", "space_group": "Cmc2_1", "property": "a calculation that gave no result", "of": {"calculation": "relaxation and ground state"}, "method": {"name": "r²SCAN", "program": "dft"}, "structure": {"cell": {"a": 3.955, "b": 16.505, "c": 11.919}, "sites": [["Li", "4a", 0, 0.0178, 0], ["Ce", "4a", 0, 0.3725, 0.1686], ["Ce", "4a", 0, 0.3908, 0.7829], ["Pa", "4a", 0, 0.2989, 0.464], ["S", "4a", 0, 0.003, 0.6948], ["S", "4a", 0, 0.1349, 0.4702], ["S", "4a", 0, 0.1877, 0.1214], ["S", "4a", 0, 0.2108, 0.8061], ["S", "4a", 0, 0.4511, 0.4063]], "relaxed_in": null, "starting_structure": "a calculated one from the Alexandria database"}, "notes_on_the_results": {"notes": ["It was stopped before it finished."]}, "run_times": {"relaxation_and_ground_state": ["The learned potential PET-MAD, first guess at the structure, which DFT may not use (18 atoms): 11 s on 4 vCPUs (Intel Xeon).", "r²SCAN single point, with its SCF unconverged (18 atoms, 24 k-points, spin-polarised): 10 min on 4 vCPUs (Intel Xeon).", "r²SCAN single point, with its SCF unconverged, 10 runs (spin-polarised): from 4.7 min (18 atoms, 120 k-points, light settings) to 53 min (36 atoms, 120 k-points) on 16 vCPUs (Intel Xeon), summing to 2.1 h.", "r²SCAN single point, 38 runs (spin-polarised): from 3.2 min (18 atoms, 24 k-points) to 51 min (36 atoms, 60 k-points, light settings) on 16 vCPUs, summing to 10 h.", "r²SCAN single point (36 atoms, 120 k-points, spin-polarised): 1.9 h on 32 vCPUs (Intel Xeon).", "r²SCAN relaxation, with its SCF unconverged, 7 runs (spin-polarised): from 4.4 min (18 atoms, 120 k-points) to 75 min (36 atoms, 120 k-points) on 16 vCPUs (Intel Xeon), summing to 3.2 h.", "r²SCAN relaxation, 3 runs (18 atoms, spin-polarised): from 14 min (120 k-points, 6 steps) to 38 min (120 k-points, 8 steps) on 16 vCPUs (Intel Xeon), summing to 80 min.", "r²SCAN relaxation, 4 runs (spin-polarised): from 29 min (18 atoms, 120 k-points, 6 steps) to 1.8 h (36 atoms, 60 k-points, 7 steps) on 32 vCPUs (Intel Xeon), summing to 3.3 h.", "r²SCAN single point (18 atoms, 120 k-points, light settings): 58 s on 4 vCPUs (Intel Xeon).", "r²SCAN relaxation, out of memory (36 atoms, 120 k-points, spin-polarised): 3 s on 32 vCPUs (AMD EPYC).", "Together these used 436 vCPU-hours."]}}